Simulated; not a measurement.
{"formula": "Sc2AlF9", "space_group": "P-3m1", "property": "large polarons", "method": {"name": "r²SCAN, by Fröhlich's model and Feynman's solution of it, from the band masses, the Born charges and the vibrations at Γ", "program": "dft", "known_error": "In our tests on six simple semiconductors and halides, the electrons' coupling lay within 20% of the value that follows from measurements in five (listed by Devreese, arXiv:cond-mat/0004497) and was half of it in CuCl (whose measured phonon we took from memory), and holes, edges of d or f bands and compounds of Pb, Bi or Po weren't tested."}, "notes": ["Masses are in electron masses, at the polar phonons' energy from each band edge, and α is the Fröhlich coupling. The model leaves out short-range forces, which can trap a carrier whatever its α.", "The remaining notes are on the crystal's structure and ground state.", "The gap of a halide in r²SCAN is typically 25 to 35% too narrow, by our tests."], "structure": {"cell": {"a": 5.486, "c": 6.748}, "sites": [["Sc", "2d", "1/3", "2/3", 0.3188], ["Al", "1a", 0, 0, 0], ["F", "3f", 0.5, 0, 0.5], ["F", "6i", 0.1561, 0.8439, 0.1531]], "relaxed_in": "r²SCAN", "starting_structure": "a calculated one, made by putting other elements into a structure from the Materials Project or the Crystallography Open Database and relaxing it with the learned potential PET-OMat"}, "values": {"electron_frohlich_coupling": 11.2, "electron_polaron_binding_meV": null, "electron_polaron_mass_m_e": null, "hole_frohlich_coupling": 10.0, "hole_polaron_binding_meV": null, "hole_polaron_mass_m_e": null, "mean_longitudinal_polar_phonon_meV": 69}, "ground_state": {"method": "r²SCAN", "program": "dft", "energy_above_hull_meV_per_atom": 6, "magnetic_order": "none"}, "notes_on_the_results": {"notes": ["ε∞ is 2.05 and ε₀ is 6.36, and 1/ε∞ − 1/ε₀, as a mean over directions, is 0.332. The longitudinal polar modes that screen most lie between 38 and 90 meV.", "Electrons, at Γ: the conductivity mass is 4.6, and α uses ⟨√m⟩² = 5.5, over 3 bands. Summed over the polar modes, α is 11.20, and with a mean phonon of 69 meV the length √(ħ/2mω) is 3.2 Å. The polaron is bound by 1110 meV, and its mass is 1500. With the band's anisotropy, the coupling is taken to add to the polaron's mass as α = 12.36 would in a round band. The bands' mixing, which is left out, would make the polaron heavier. By direction and band, the masses run from about 2.0 to 19 or more, so one mass stands for them only roughly. The polaron's binding and mass count as no value, since so strongly coupled a carrier may well trap itself and hop, which a large polaron's model doesn't describe. At 0.81 Å⁻¹ from this edge the band is still within 0.03 eV of it, where even the heaviest fitted mass would put it 0.13 eV away. So the band is flatter along that way than the model takes it to be, or has another valley there, and these carriers' values are rough.", "Holes, at A: the conductivity mass is 4.0, and α uses ⟨√m⟩² = 4.4, over 3 bands. Summed over the polar modes, α is 10.01, and with a mean phonon of 69 meV the length √(ħ/2mω) is 3.5 Å. The polaron is bound by 930 meV, and its mass is 510. The bands' mixing, which is left out, would make the polaron heavier. By direction and band, the masses run from about 2.2 to 31 or more, so one mass stands for them only roughly. The polaron's binding and mass count as no value, since so strongly coupled a carrier may well trap itself and hop, which a large polaron's model doesn't describe. At 0.81 Å⁻¹ from this edge the band is still within 0.01 eV of it, where even the heaviest fitted mass would put it 0.08 eV away. So the band is flatter along that way than the model takes it to be, or has another valley there, and these carriers' values are rough."]}, "run_times": {"this_property": ["r²SCAN DFPT Γ-point phonons, permittivity and Born charges with their ground state (12 atoms, 72 k-points, further k-points of its own for the field's response): 14 s on 16 vCPUs (AMD EPYC).", "r²SCAN single point with band energies, 2 runs (12 atoms, 72 k-points, bands at 56 k-points): 10 s each on 4 vCPUs (AMD EPYC).", "Together these used 5.1 vCPU-minutes."]}}